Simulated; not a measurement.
{"formula": "Sr5(BO3)3F", "space_group": "Pnma", "property": "vacancy", "of": {"defect": "O vacancy", "site": ["O", "8d", 0.219, 0.0449, 0.6041], "charge": 0}, "method": {"name": "r²SCAN supercell, relaxed in a fixed cell", "program": "dft", "known_error": "In 25 pure metals the vacancy's energy was 0.3 eV from the measured one on average and up to 1.1 eV off, and O's in twelve oxides 0.8 eV and up to 1.9; no alloy or metallic compound was checked, and of magnetic compounds only two oxides, whose O vacancies were 0.3 and 0.9 eV too high."}, "notes": ["It is in a supercell of 144 atoms that repeats every 12.2 Å.", "In the compound the chemical potential of O is at most its element's, and wherever it is lower, the vacancy costs less by as much.", "Only the neutral defect was calculated, though in a crystal with a gap a charged one may cost less.", "An element's sites are numbered in the order in which the structure lists them.", "The remaining notes are on the crystal's structure and ground state.", "The gap in r²SCAN is typically 20 to 30% too narrow, by our tests."], "values": {"formation_energy_with_its_atom_put_in_its_element_eV": 6.5, "the_same_with_no_atom_moved_eV": 6.59, "element_as": "O₂ molecules", "change_of_net_moment_muB": 0.0}, "structure": {"cell": {"a": 7.23, "b": 14.07, "c": 9.818}, "sites": [["Sr", "4c", 0.2111, 0.25, 0.0195], ["Sr", "8d", 0.0288, 0.6126, 0.2532], ["Sr", "8d", 0.2483, 0.6199, 0.8741], ["B", "4c", 0.2179, 0.25, 0.6107], ["B", "8d", 0.1994, 0.0387, 0.0615], ["O", "4c", 0.0563, 0.25, 0.5373], ["O", "4c", 0.2153, 0.25, 0.7518], ["O", "4c", 0.3853, 0.25, 0.5447], ["O", "8d", 0.092, 0.0899, 0.1518], ["O", "8d", 0.219, 0.0449, 0.6041], ["O", "8d", 0.2231, 0.0694, 0.9286], ["F", "4c", 0.3656, 0.25, 0.2358]], "relaxed_in": "r²SCAN", "starting_structure": "a measured one from the Crystallography Open Database"}, "ground_state": {"method": "r²SCAN", "program": "dft", "energy_above_hull_meV_per_atom": 3, "magnetic_order": "none"}, "notes_on_the_results": {"notes": ["Of the sites that DFT relaxed, the cheapest is O5.", "Relaxing moves the nearest atom, B, by 0.15 Å inwards.", "The crystal's gap in r²SCAN is 4.88 eV, and the vacancy leaves 2.0 electrons in it, about 2.4 eV above the valence band.", "A learned potential (PET-OMat) gave DFT its first guesses, and found no other low minimum by pushing the atoms around this vacancy. Also relaxed: O4, 0.03 eV higher (its largest move is B's 0.12 Å and its highest filled level lies about 2.4 eV above the valence band); O3, 0.10 eV higher (its largest move is B's 0.16 Å and its highest filled level lies about 2.2 eV above the valence band); O1, 0.11 eV higher (its largest move is B's 0.11 Å and its highest filled level lies about 2.3 eV above the valence band); O6, 0.13 eV higher; O2, 0.19 eV higher."]}, "run_times": {"this_property": ["Choice of a supercell: 1 s on 16 vCPUs (AMD EPYC).", "The learned potential PET-OMat, relaxations of a supercell with a vacancy (143 atoms, 6 defect positions): 3.1 min on 16 vCPUs (Intel Xeon).", "r²SCAN relaxation in a fixed cell, 7 runs (4 k-points): from 35 s (144 atoms, 5 steps) to 1.9 min (143 atoms, 7 steps) on 16 vCPUs, summing to 9.2 min.", "r²SCAN single point, 24 runs: from 18 s (72 atoms, 16 k-points) to 3.0 min (143 atoms, 4 k-points, spin-polarised) on 16 vCPUs, summing to 26 min.", "r²SCAN single point (72 atoms, 8 k-points): 26 s on 4 vCPUs (Intel Xeon).", "Together these used 10 vCPU-hours.", "Its runs, timed or not, include those on the perfect crystal, but not any shared ones behind its element's energy."]}}